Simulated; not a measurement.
{"material": "amorphous Si₈₁Li₁₂B₇ oxide", "nominal_atomic_percent": {"B": 2.51, "Li": 4.31, "O": 64.09, "Si": 29.08}, "how_its_cells_were_made": "The learned potential PET-MAD-S 1.6 cooled 6 melts of about 100 atoms (starting temperature 4300 to 4500 K) at 120 K/ps, with its pressure corrected to DFT's, to 45% of their starting temperature, and then to 300 K in a few ps. VASP, in r²SCAN+rVV10 without spin, then relaxed each glass's atoms and volume at 0 K. Springs kept the hot anions from pairing. So fast a quench leaves more disorder than a real glass has, and the composition may really crystallise or unmix.", "cell": "Number 6 of 6. One cell's values scatter about the glass's.", "atoms_in_the_cell": {"B": 3, "Li": 3, "O": 64, "Si": 29}, "structure": {"method": "A learned potential's quench, last relaxed in r²SCAN+rVV10 by our DFT code.", "cubic_cell_side_angstrom": 11.205, "positions_angstrom": {"B": [[7.56, 4.04, 5.57], [0.89, 9.93, 3.96], [5.53, 2.89, 4.61]], "Li": [[7.31, 2.21, 2.87], [6.03, 0.44, 4.23], [7.82, 10.68, 8.5]], "O": [[0.79, 1.59, 9.18], [7.61, 3.29, 9.46], [11.15, 4.06, 9.26], [7.47, 0.35, 3.16], [5.58, 1.78, 5.61], [9.18, 7.57, 8.21], [3.29, 2.82, 1.64], [6.87, 3.49, 4.53], [8.14, 5.25, 5.43], [7.06, 6.96, 0.91], [0.44, 8.74, 4.46], [3.35, 3.19, 10.22], [4.67, 8.78, 6.37], [5.2, 9.94, 10.94], [7.26, 4.31, 0.72], [8.43, 5.75, 9.98], [5.12, 5.48, 1.79], [9.46, 7.37, 4.97], [2.79, 5.16, 0.7], [5.71, 5.45, 10.35], [4.48, 3.79, 4.89], [1.03, 3.34, 0.33], [7.26, 8.25, 9.96], [9.58, 7.01, 1.91], [0.78, 10.2, 2.63], [8.0, 9.17, 1.98], [0.22, 3.16, 6.89], [3.08, 5.55, 3.38], [0.71, 0.69, 0.51], [2.12, 7.98, 10.24], [1.91, 2.27, 5.2], [5.38, 2.2, 3.26], [2.59, 3.07, 7.66], [4.44, 6.34, 5.49], [11.18, 5.73, 0.17], [2.8, 9.8, 0.86], [7.0, 1.21, 7.86], [9.72, 0.08, 1.85], [5.01, 2.74, 8.15], [0.45, 8.41, 8.16], [3.3, 7.46, 1.52], [6.87, 7.57, 5.72], [4.5, 0.21, 7.23], [2.22, 4.8, 5.73], [9.78, 7.87, 10.73], [3.82, 5.18, 8.63], [2.99, 9.45, 8.23], [5.73, 6.64, 7.79], [7.71, 3.43, 6.79], [4.66, 7.65, 9.84], [9.54, 2.09, 8.25], [9.34, 9.89, 4.05], [10.0, 9.43, 6.46], [1.34, 10.9, 4.82], [3.03, 0.51, 10.41], [4.61, 0.58, 1.33], [9.45, 10.09, 8.89], [7.47, 6.87, 3.38], [9.59, 3.63, 0.03], [0.54, 1.5, 3.03], [1.0, 10.27, 9.75], [0.72, 8.01, 1.17], [3.13, 0.89, 3.42], [5.75, 9.66, 8.49]], "Si": [[11.06, 4.22, 10.87], [10.08, 8.96, 8.01], [5.77, 8.83, 9.9], [8.23, 4.25, 10.6], [8.0, 6.75, 4.9], [8.58, 10.51, 2.76], [10.64, 7.16, 0.69], [8.0, 2.53, 8.08], [2.23, 8.3, 0.63], [8.63, 7.36, 9.7], [4.11, 1.67, 2.41], [1.7, 1.13, 4.13], [1.73, 3.38, 6.34], [0.1, 0.33, 1.95], [4.96, 6.21, 9.14], [3.58, 5.11, 4.87], [1.65, 8.99, 9.05], [10.12, 8.84, 4.99], [3.56, 5.92, 1.9], [11.05, 2.68, 8.4], [2.63, 3.59, 0.4], [8.06, 7.56, 2.05], [6.26, 5.59, 0.67], [5.41, 7.32, 6.33], [1.37, 0.52, 10.25], [3.71, 3.55, 8.69], [4.41, 9.83, 7.57], [3.91, 10.8, 0.25], [5.48, 1.51, 7.2]]}}, "density": {"method": "The volume that VASP's r²SCAN+rVV10 gave after the learned potential's quench.", "known_error": "It was 4% from the measured density (root mean square) in 45 oxide glasses and dense films.", "g_per_cm3": 2.23}, "thermal_conductivity": {"method": "Calculated by the harmonic theory of Allen and Feldman, in r²SCAN+rVV10 without spin, by our plane-wave PAW DFT code. That relaxed the cell's atoms again at its volume, to 0.003 eV/Å, and found its force constants by perturbation theory, at 500 eV and Γ. They were interpolated to 4×4×4 wavevectors, with the long-ranged forces of the Born charges. A mode's diffusivity sums its couplings to the others by the heat flux, and we gave that sum's delta function a Gaussian's standard deviation of 1.6 meV, which is four spacings of the lower half of the modes. The modes have Bose–Einstein statistics, and the structure is frozen at every temperature. Anharmonicity, the long free paths of sound waves, any electrons' heat and a film's interfaces are left out.", "known_error": "It usually reads low, and it failed its check on films. For about 55 bulk oxide glasses at room temperature, it gave a median 0.8 of the measured value, and 0.65 to 1.1 for eight in ten. About a quarter of those were measured as diffusivities, which we multiplied by our own heat capacities. For 19 oxide and nitride films the median was 0.8 too, but that range was 0.5 to 1.6, and it predicted the changes between one laboratory's films no better than assuming none. In–Zn and In–Ga–Zn oxides read 0.45 to 0.75, and no oxide of Hf or Zr could be checked. Other temperatures are nearly unchecked, and the cold values can be much lower still, as Si₃N₄'s was at 100 K.", "at_300_k_w_per_m_k": 0.952, "along_x_y_and_z_at_300_k_w_per_m_k": [0.954, 0.906, 0.995], "by_temperature_w_per_m_k": {"100 K": 0.454, "150 K": 0.643, "200 K": 0.778, "250 K": 0.877, "300 K": 0.952, "400 K": 1.06, "500 K": 1.12, "600 K": 1.16}}, "dielectric_response": {"method": "Perturbation theory in r²SCAN+rVV10 by our DFT code, on a shifted 2×2×2 mesh, with the ions' part from the harmonic modes at Γ. One soft mode can dominate that part in a cell.", "known_error": "These weren't themselves checked against measurements. In 356 oxide cells both constants were a median 2% above those of a method in VASP, whose static constant erred by about 25% against measured oxides. That one was 1.6 to 1.8 times too high for five of nine films with much La or Zr, and only 0.4 to 0.6 of the four highest measured constants, those of Nb₂O₅, SrTa₂O₆, LaLuO₃ and a bismuth borate.", "electronic_dielectric_constant": 2.18, "static_dielectric_constant": 4.19, "mean_born_charges_e": {"B": 2.3, "Li": 1.08, "O": -1.61, "Si": 3.21}}, "run_times": ["r²SCAN+rVV10 relaxation, perturbation theory with a field and Allen–Feldman sums in our DFT code (99 atoms): 387 s on 16 vCPUs (AMD EPYC)."]}